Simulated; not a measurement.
{"series": "On surfaces of AlF₃, a metal atom takes 1 Me₂amd in exchange for the surface's halide", "what_changes": "the face or the site", "about": "These values are gathered from the members' own records, and the series may have further members that aren't given here. A pair of members is compared in the methods that have both. The methods disagree on it if two put it in opposite orders, each by more than any stated margin, and it's otherwise too close to tell if one is within that margin. Signs are counted likewise. A percentage is null where the mean size is within the margin. Agreement between methods doesn't show that they're right.", "quantities": [{"quantity": "the energy to take up the last ligand from its acid, in eV", "methods_and_checks": ["A model of a step in thermal atomic layer etching. Materials and reagents are varied systematically, so this pair needn't be a known or workable etch. Each value is the energy of its equation's right side less the left, so a large positive one is a very unfavourable step. What isn't in square brackets is a gas. Each gas is the one written molecule, though some would condense or form dimers, as those of Al and Ga do strongly. Plane-wave PAW DFT, with no zero-point terms. Learned potentials proposed the structures, r²SCAN+rVV10 converged them, and any other method is a single point on those. RPBE has no dispersion term, so can put a state that dispersion binds, as it does a large adsorbed molecule, far too high. This sort missed our check against the temperatures at which chlorosilanes and TiCl₄ begin to etch fluoride powders, which tests only an order. Over 17 cases, the energy of an atom's whole removal from one flat face in r²SCAN+rVV10 put 28 of 38 like pairs (74%) in the measured order, where the mark was 75% and chance gives 50%. Those cases rest on seven slabs, and no other ligand or sort of surface was tested. With two or more ligands on the atom, one search alone can miss a far lower form. "], "members": [{"member": "amorphous AlF₃", "note": "[surface] + H(Me₂amd) → [Al with 1 Me₂amd] + HF. Me₂amd is N,N'-dimethylacetamidinate. Its own record lists a doubt.", "r²SCAN+rVV10": 0.03, "HSE06-D3(BJ)": -0.06, "rev-vdW-DF2": 0.01, "RPBE": 0.42, "ωB97M-V": -0.03}, {"member": "α-AlF₃(01-12) at its fivefold site", "note": "[surface] + H(Me₂amd) → [Al with 1 Me₂amd] + HF. Me₂amd is N,N'-dimethylacetamidinate.", "r²SCAN+rVV10": -0.99, "HSE06-D3(BJ)": -0.95, "rev-vdW-DF2": -0.85, "RPBE": 0.17, "ωB97M-V": -1.04}, {"member": "α-AlF₃(01-12) at its sixfold site", "note": "[surface] + H(Me₂amd) → [Al with 1 Me₂amd] + HF. Me₂amd is N,N'-dimethylacetamidinate.", "r²SCAN+rVV10": -0.95, "HSE06-D3(BJ)": -0.92, "rev-vdW-DF2": -0.82, "RPBE": 0.23, "ωB97M-V": -1.0}, {"member": "α-AlF₃(01-12) with one added AlF₃ unit", "note": "[surface] + H(Me₂amd) → [Al with 1 Me₂amd] + HF. Me₂amd is N,N'-dimethylacetamidinate. By a learned potential, the surface with 1 Me₂amd on its Al atom and 1 F fewer is metastable by about 0.7 eV.", "r²SCAN+rVV10": 0.02, "HSE06-D3(BJ)": -0.02, "rev-vdW-DF2": -0.02, "RPBE": 0.72, "ωB97M-V": -0.06}, {"member": "α-AlF₃(11-20)", "note": "[surface] + H(Me₂amd) → [Al with 1 Me₂amd] + HF. Me₂amd is N,N'-dimethylacetamidinate.", "r²SCAN+rVV10": -0.91, "HSE06-D3(BJ)": -0.9, "rev-vdW-DF2": -0.78, "RPBE": 0.09, "ωB97M-V": -0.96}], "agreement": {"margin": 0.03, "all methods but RPBE": {"on_each_member's_sign": {"agree": 3, "disagree": 0, "too_close_to_tell": 2}, "on_each_pair's_order": {"agree": 7, "disagree": 0, "too_close_to_tell": 3}}, "all methods": {"on_each_member's_sign": {"agree": 0, "disagree": 5}, "on_each_pair's_order": {"agree": 6, "disagree": 2, "too_close_to_tell": 2}}, "HSE06-D3(BJ) against r²SCAN+rVV10": {"on_each_member's_sign": {"agree": 3, "disagree": 0, "too_close_to_tell": 2}, "on_each_pair's_order": {"agree": 7, "disagree": 0, "too_close_to_tell": 3}, "mean_difference": -0.01, "mean_absolute_difference_as_percent_of_the_mean_size": 7.2, "mean_absolute_difference_in_changes_between_members_as_percent_of_their_mean_size": 11.0}, "rev-vdW-DF2 against r²SCAN+rVV10": {"on_each_member's_sign": {"agree": 3, "disagree": 0, "too_close_to_tell": 2}, "on_each_pair's_order": {"agree": 8, "disagree": 0, "too_close_to_tell": 2}, "mean_difference": 0.068, "mean_absolute_difference_as_percent_of_the_mean_size": 15.9, "mean_absolute_difference_in_changes_between_members_as_percent_of_their_mean_size": 16.9}, "ωB97M-V against r²SCAN+rVV10": {"on_each_member's_sign": {"agree": 3, "disagree": 0, "too_close_to_tell": 2}, "on_each_pair's_order": {"agree": 9, "disagree": 0, "too_close_to_tell": 1}, "mean_difference": -0.058, "mean_absolute_difference_as_percent_of_the_mean_size": 10.0, "mean_absolute_difference_in_changes_between_members_as_percent_of_their_mean_size": 2.3}, "RPBE against r²SCAN+rVV10": {"on_each_member's_sign": {"agree": 0, "disagree": 3, "too_close_to_tell": 2}, "on_each_pair's_order": {"agree": 7, "disagree": 2, "too_close_to_tell": 1}, "mean_difference": 0.886, "mean_absolute_difference_as_percent_of_the_mean_size": 152.8, "mean_absolute_difference_in_changes_between_members_as_percent_of_their_mean_size": 67.8}}}, {"quantity": "the energy for the atom to leave with its ligands, in eV", "methods_and_checks": ["A model of a step in thermal atomic layer etching. Materials and reagents are varied systematically, so this pair needn't be a known or workable etch. Each value is the energy of its equation's right side less the left, so a large positive one is a very unfavourable step. What isn't in square brackets is a gas. Each gas is the one written molecule, though some would condense or form dimers, as those of Al and Ga do strongly. Plane-wave PAW DFT, with no zero-point terms. Learned potentials proposed the structures, r²SCAN+rVV10 converged them, and any other method is a single point on those. RPBE has no dispersion term, so can put a state that dispersion binds, as it does a large adsorbed molecule, far too high. This sort missed our check against the temperatures at which chlorosilanes and TiCl₄ begin to etch fluoride powders, which tests only an order. Over 17 cases, the energy of an atom's whole removal from one flat face in r²SCAN+rVV10 put 28 of 38 like pairs (74%) in the measured order, where the mark was 75% and chance gives 50%. Those cases rest on seven slabs, and no other ligand or sort of surface was tested. With two or more ligands on the atom, one search alone can miss a far lower form. "], "members": [{"member": "amorphous AlF₃", "note": "[Al with 1 Me₂amd] → [vacancy] + AlF₂(Me₂amd). Its own record lists a doubt.", "r²SCAN+rVV10": 3.94, "HSE06-D3(BJ)": 3.51, "rev-vdW-DF2": 3.32, "RPBE": 1.75, "ωB97M-V": 3.84}, {"member": "α-AlF₃(01-12) at its fivefold site", "note": "[Al with 1 Me₂amd] → [vacancy] + AlF₂(Me₂amd). In r²SCAN+rVV10 the vacancy can heal by 0.7 eV.", "r²SCAN+rVV10": 6.27, "HSE06-D3(BJ)": 5.71, "rev-vdW-DF2": 5.25, "RPBE": 2.82, "ωB97M-V": 6.11}, {"member": "α-AlF₃(01-12) at its sixfold site", "note": "[Al with 1 Me₂amd] → [vacancy] + AlF₂(Me₂amd). In r²SCAN+rVV10 the vacancy can heal by 0.8 eV.", "r²SCAN+rVV10": 6.3, "HSE06-D3(BJ)": 5.74, "rev-vdW-DF2": 5.27, "RPBE": 2.84, "ωB97M-V": 6.13}, {"member": "α-AlF₃(01-12) with one added AlF₃ unit", "note": "[Al with 1 Me₂amd] → [vacancy] + AlF₂(Me₂amd). By a learned potential, the surface with 1 Me₂amd on its Al atom and 1 F fewer is metastable by about 0.7 eV.", "r²SCAN+rVV10": 3.08, "HSE06-D3(BJ)": 2.74, "rev-vdW-DF2": 2.52, "RPBE": 0.84, "ωB97M-V": 2.99}, {"member": "α-AlF₃(11-20)", "note": "[Al with 1 Me₂amd] → [vacancy] + AlF₂(Me₂amd). In r²SCAN+rVV10 the vacancy can heal by 0.9 eV.", "r²SCAN+rVV10": 4.78, "HSE06-D3(BJ)": 4.33, "rev-vdW-DF2": 3.95, "RPBE": 1.89, "ωB97M-V": 4.62}], "agreement": {"margin": 0.03, "all methods but RPBE": {"on_each_member's_sign": {"agree": 5, "disagree": 0}, "on_each_pair's_order": {"agree": 9, "disagree": 0, "too_close_to_tell": 1}}, "all methods": {"on_each_member's_sign": {"agree": 5, "disagree": 0}, "on_each_pair's_order": {"agree": 9, "disagree": 0, "too_close_to_tell": 1}}, "HSE06-D3(BJ) against r²SCAN+rVV10": {"on_each_member's_sign": {"agree": 5, "disagree": 0}, "on_each_pair's_order": {"agree": 9, "disagree": 0, "too_close_to_tell": 1}, "mean_difference": -0.468, "mean_absolute_difference_as_percent_of_the_mean_size": 9.6, "mean_absolute_difference_in_changes_between_members_as_percent_of_their_mean_size": 6.5}, "rev-vdW-DF2 against r²SCAN+rVV10": {"on_each_member's_sign": {"agree": 5, "disagree": 0}, "on_each_pair's_order": {"agree": 9, "disagree": 0, "too_close_to_tell": 1}, "mean_difference": -0.812, "mean_absolute_difference_as_percent_of_the_mean_size": 16.7, "mean_absolute_difference_in_changes_between_members_as_percent_of_their_mean_size": 15.3}, "ωB97M-V against r²SCAN+rVV10": {"on_each_member's_sign": {"agree": 5, "disagree": 0}, "on_each_pair's_order": {"agree": 9, "disagree": 0, "too_close_to_tell": 1}, "mean_difference": -0.136, "mean_absolute_difference_as_percent_of_the_mean_size": 2.8, "mean_absolute_difference_in_changes_between_members_as_percent_of_their_mean_size": 2.5}, "RPBE against r²SCAN+rVV10": {"on_each_member's_sign": {"agree": 5, "disagree": 0}, "on_each_pair's_order": {"agree": 9, "disagree": 0, "too_close_to_tell": 1}, "mean_difference": -2.85, "mean_absolute_difference_as_percent_of_the_mean_size": 58.4, "mean_absolute_difference_in_changes_between_members_as_percent_of_their_mean_size": 42.8}}}, {"quantity": "the energy of the whole removal from this site, in eV", "methods_and_checks": ["A model of a step in thermal atomic layer etching. Materials and reagents are varied systematically, so this pair needn't be a known or workable etch. Each value is the energy of its equation's right side less the left, so a large positive one is a very unfavourable step. What isn't in square brackets is a gas. Each gas is the one written molecule, though some would condense or form dimers, as those of Al and Ga do strongly. Plane-wave PAW DFT, with no zero-point terms. Learned potentials proposed the structures, r²SCAN+rVV10 converged them, and any other method is a single point on those. RPBE has no dispersion term, so can put a state that dispersion binds, as it does a large adsorbed molecule, far too high. This sort missed our check against the temperatures at which chlorosilanes and TiCl₄ begin to etch fluoride powders, which tests only an order. Over 17 cases, the energy of an atom's whole removal from one flat face in r²SCAN+rVV10 put 28 of 38 like pairs (74%) in the measured order, where the mark was 75% and chance gives 50%. Those cases rest on seven slabs, and no other ligand or sort of surface was tested. With two or more ligands on the atom, one search alone can miss a far lower form. "], "members": [{"member": "amorphous AlF₃", "note": "[surface] + H(Me₂amd) → [vacancy] + AlF₂(Me₂amd) + HF. Its own record lists a doubt.", "r²SCAN+rVV10": 3.98, "HSE06-D3(BJ)": 3.45, "rev-vdW-DF2": 3.33, "RPBE": 2.18, "ωB97M-V": 3.8}, {"member": "α-AlF₃(01-12) at its fivefold site", "note": "[surface] + H(Me₂amd) → [vacancy] + AlF₂(Me₂amd) + HF. In r²SCAN+rVV10 the vacancy can heal by 0.7 eV.", "r²SCAN+rVV10": 5.28, "HSE06-D3(BJ)": 4.75, "rev-vdW-DF2": 4.4, "RPBE": 2.98, "ωB97M-V": 5.07}, {"member": "α-AlF₃(01-12) at its sixfold site", "note": "[surface] + H(Me₂amd) → [vacancy] + AlF₂(Me₂amd) + HF. In r²SCAN+rVV10 the vacancy can heal by 0.8 eV.", "r²SCAN+rVV10": 5.35, "HSE06-D3(BJ)": 4.82, "rev-vdW-DF2": 4.46, "RPBE": 3.07, "ωB97M-V": 5.13}, {"member": "α-AlF₃(01-12) with one added AlF₃ unit", "note": "[surface] + H(Me₂amd) → [vacancy] + AlF₂(Me₂amd) + HF.", "r²SCAN+rVV10": 3.1, "HSE06-D3(BJ)": 2.71, "rev-vdW-DF2": 2.49, "RPBE": 1.56, "ωB97M-V": 2.92}, {"member": "α-AlF₃(11-20)", "note": "[surface] + H(Me₂amd) → [vacancy] + AlF₂(Me₂amd) + HF. In r²SCAN+rVV10 the vacancy can heal by 0.9 eV.", "r²SCAN+rVV10": 3.87, "HSE06-D3(BJ)": 3.43, "rev-vdW-DF2": 3.16, "RPBE": 1.98, "ωB97M-V": 3.66}], "agreement": {"margin": 0.03, "all methods but RPBE": {"on_each_member's_sign": {"agree": 5, "disagree": 0}, "on_each_pair's_order": {"agree": 9, "disagree": 0, "too_close_to_tell": 1}}, "all methods": {"on_each_member's_sign": {"agree": 5, "disagree": 0}, "on_each_pair's_order": {"agree": 9, "disagree": 0, "too_close_to_tell": 1}}, "HSE06-D3(BJ) against r²SCAN+rVV10": {"on_each_member's_sign": {"agree": 5, "disagree": 0}, "on_each_pair's_order": {"agree": 9, "disagree": 0, "too_close_to_tell": 1}, "mean_difference": -0.484, "mean_absolute_difference_as_percent_of_the_mean_size": 11.2, "mean_absolute_difference_in_changes_between_members_as_percent_of_their_mean_size": 6.3}, "rev-vdW-DF2 against r²SCAN+rVV10": {"on_each_member's_sign": {"agree": 5, "disagree": 0}, "on_each_pair's_order": {"agree": 10, "disagree": 0}, "mean_difference": -0.748, "mean_absolute_difference_as_percent_of_the_mean_size": 17.3, "mean_absolute_difference_in_changes_between_members_as_percent_of_their_mean_size": 13.4}, "ωB97M-V against r²SCAN+rVV10": {"on_each_member's_sign": {"agree": 5, "disagree": 0}, "on_each_pair's_order": {"agree": 10, "disagree": 0}, "mean_difference": -0.2, "mean_absolute_difference_as_percent_of_the_mean_size": 4.6, "mean_absolute_difference_in_changes_between_members_as_percent_of_their_mean_size": 1.9}, "RPBE against r²SCAN+rVV10": {"on_each_member's_sign": {"agree": 5, "disagree": 0}, "on_each_pair's_order": {"agree": 10, "disagree": 0}, "mean_difference": -1.96, "mean_absolute_difference_as_percent_of_the_mean_size": 45.5, "mean_absolute_difference_in_changes_between_members_as_percent_of_their_mean_size": 33.8}}}]}